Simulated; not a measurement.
{"film": "Mo5Si3", "face": "Mo₅Si₃(110)", "precursor": "MoCl4", "co_reactants": ["Si2H6"], "about": "A calculated cycle of thermal atomic layer deposition (ALD), in growth on one face of the film itself, so it says nothing of nucleation on another material. Its values are calculated, and use a measurement only where they say so. The precursor and the process may never have been tried, and volatility wasn't calculated. * marks an adsorbed species, (g) a gas and (s) a solid. Formulas show which atoms are joined, and no multiple bonds.", "caveat": "In rev-vdW-DF2's tests of this slab with Cl, CO and an adatom, a finer k-mesh than the energies' moved an energy of adsorption by up to 0.01 eV (0.7%), a wider cell (where the site was the same) by 0.010 eV (0.5%), and more held layers by 0.11 eV (5.8%), where the percentages are of those energies' mean size.", "series": ["Thermal ALD on Mo₅Si₃(110) with Si2H6, in which the metal's precursor changes", "Thermal ALD on Mo₅Si₃(110) from MoCl4, in which the co-reactant changes", "Thermal ALD from MoCl4 and Si2H6, in which the film or its face changes"], "conditions": "MoCl4 at 10 Pa for 2 s, then Si2H6 at 100 Pa for 10 s, each followed by 5 s in vacuum. Single MoCl4 units are in equilibrium with larger molecules, which are taken to land as such units with no barrier.", "method": {"slab": "The slab was cut from the crystal at rev-vdW-DF2's lattice (a = 9.661, c = 4.905 Å), and is 6.8 Å thick, with its lowest 39% of atoms held and Si outermost. In rev-vdW-DF2 it had the lowest surface energy of 18 endings of 3 low-index faces that aren't polar, each in its smallest cell, at chemical potentials midway between those of the film's equilibria with its two neighbouring solids.", "dft": "Plane-wave PAW DFT in our DFT code. Each adsorbed fragment and each step was calculated alone on a slab about 11 to 14 Å wide. Learned potentials proposed poses and paths, and rev-vdW-DF2 gave the structures and the adsorbates' harmonic vibrations. r²SCAN+rVV10, optB88-vdW and RPBE are single points on those. optB88-vdW is close kin to rev-vdW-DF2, so their agreement shows little. RPBE has no dispersion, and can leave a molecule unbound on those structures, which acts as a false barrier to its landing, so its kinetics means little for bulky precursors.", "network": "The steps were listed by rule: the loss of each ligand, the scissions of small fragments, chosen transfers of H and of ligands, and the ways to volatile products. A step outside that list may be faster. A metal complex or silane that any of our cycles doses is taken only in the pose in which it lands, even where a step makes it on the face. Some have a form that is lower by 0.2 to about 2 eV, so such a step can be far too slow.", "rates": "Harmonic transition-state theory, on the adsorbates' own modes less a saddle's lowest, with those under 50 cm⁻¹ raised to that, and ideal gases with their full entropy. There's no tunnelling, and equivalent paths count once. Diffusion and a molecule's landing in its adsorbed state are assumed to have no barrier. An atom joins or leaves a solid, with no barrier, as a bare adatom. On a flat face a lone one usually lies well above the solid, so the last ligand may leave more easily at a real step or island. A metal atom can also do so with one of the face's O, as at a kink, and in a further run with one halogen. Either can give etching, which may or may not be real. Where DFT's layers of a compound film's own elements, or of Al or Zn, gather into islands, atoms also pass straight between those and the solids, which can speed etching as well as growth, though a step's values are a lone adatom's. Other atoms first have to leave theirs.", "simulation": "Our own mean-field rate equations, with 15 sites a nm² and nothing fitted to measurements, ran from the clean face for up to 100 cycles. Residues can go on building up for thousands, so even a growth that isn't marked as still changing may later fall, or stop. By-products never return, one with a metal, Si or B but no C or H leaves no faster than its vapour pressure in that functional allows (where it isn't also a reactant, and the calculated solids and 100 Pa of O2 can make it up; RPBE's is often many powers of ten above the others', and can give false etching), and the face keeps its structure. In a cycle, residues stay on top and block the face, and a solid that their chemical potentials favour is only noted. The precursor was also run by itself, on the steps that all its cycles on this face share, and once more with its metal's carbides, nitrides, oxides and phosphides free to grow and one atomic layer of the film within reach. Any carbon of its own can also become graphite, with no barrier, in a third such run, and in no other. In those three its own O, and its N except on a nitride, are crowded as its other fragments are. No other solid has a surface of its own, so the model can miss the growth of an oxide that ends a real window. The cycles ended sooner only where they repeated exactly, or were very slow to integrate. Any others are marked as still changing if their deposit varied by over 5% plus 0.005 atoms a nm² in the last 30, unless they swing. A swing's mean can depend on the time steps. The metal and each calculated compound of the film's two elements can grow, with no barrier to nucleation or to mixing, though a bare metal atom reaches a compound only through its pure solid, and one atomic layer of the earlier film can react in each cycle, or in the whole of a reactant's run by itself. Many windows rest on that depth. Si or B that nothing takes up stays adsorbed, so its dose limits itself by assumption. Bare foreign adatoms that are under 1e-20 a site name no solid, unless the face also holds islands of them, or bare carbon chains.", "crowding": "A fragment's binding weakens as in DFT's layers of it, or of one with the same two or more atoms other than H, and steeply beyond the densest, which a small cell can make too sharp for a large ligand. Any other, and NH3, is raised by the layer's spreading pressure times its van der Waals footprint, and if it's volatile by at most its binding. Any attraction in DFT's layers is left out, unless single atoms gather into islands. A gas with a calculated vapour pressure counts as volatile above 1e-4 Pa, a sharp switch that can itself start or stop the growth. Only this cycle's own layers lend their curves, so another cycle on this face may crowd the same fragment differently. A molecule that may lie on top of the layer takes almost no room, so one that evaporates slowly can pile up past a layer. A metal complex's saddle is raised as its reactants are, and any other by the mean of its two sides. There are no hydrogen bonds between unlike species, so NH3 and H2O are hindered too much. In 5678 of our rev-vdW-DF2 calculations of a fragment or a saddle in a layer of another, made after this rule was chosen, the mean rise was 0.52 eV, and 0.80 eV by this rule, whose mean error was 0.50 eV (77% of the rises' mean size). 40% of those layers were of O, CO, Cl or F, and 75% on pure metals. A full layer can jam, since a step's products need their whole size in it, which can give a false lack of growth. Growth can be very sensitive to those sizes: making one residue 7% smaller cut one cycle's a hundredfold, and giving fragments that differ only in H their own sizes, in place of one, moved some onsets by over 200 K, in several functionals alike. The model also assumes that H crowds only H, that bare metal atoms crowd only each other, that a co-reactant's own O, N, halogen, Si, B, Al or Zn species crowd only each other (but for O beside a halide or oxide precursor), and that all the rest crowd each other. In DFT's layers those groups do crowd each other. The assumption stands in for a real layer's defects and for reactions on top of it, so the groups' amounts can add up to more than a real face holds. One further run has a single group."}, "checks_against_measurements": ["This model missed our pass mark against published processes (70% of each outcome right, and temperatures within 50 K, better than guessing their median and 75% in order). So did an earlier version, whose cases guided its changes. It ran at its own doses, on flat faces, and is fitted to no case, but wasn't built blind to any. Growth counted, self-limited or not, at any temperature that the paper tried, unless one foreign solid stayed favoured. The figures are rev-vdW-DF2's. Its new cases are too few for a pass. Of 6 processes that grew the metal, it grew it in 3, but all of those are just old cases with one more dose. In 6 that grew an oxide or a nitride, it grew no metal, but nothing else either. For 7 precursors, its temperatures of decomposition were a mean 219 K from the published ones (42% of the absolute temperature; +162 K with its sign), or 120 K (23%; +40 K) if their carbon can become graphite, against 85 K for guessing their median. Many of the published ones are only upper bounds, and one is disputed. On the old cases, which are no test of the changes, it grew the metal in 19 of the 24 that did (RPBE in 4, and rev-vdW-DF2 in 2 if every adsorbate crowds every other), and wrongly in 3 of the 11 that didn't. It was off by 78 K (16%; +58 K) in 18 lowest reported temperatures of growth, against 47 K for guessing, and by 267 K (50%; +255 K) in 8 of decomposition, or 126 K (24%; +37 K) with graphite, against 86 K. Temperatures outside 50 to 650 °C count as those ends, and without graphite 9 of the 15 precursors didn't decompose below 650 °C. Most of the processes that grew the metal burn the ligands of Ru, Rh or Ir, and none confirms the model's growth from a chloride, or of a silicide or an aluminide.", "The model also missed our pass mark on published processes for Co, Cu, Ni, Pt, W and four nitrides, with no silicide or aluminide among them. They were listed beforehand, but the model was then changed after runs on closely related cycles, and a few weren't calculated. In rev-vdW-DF2 it grew the metal in 13 of 15 that did (7 if every adsorbate crowds every other, and 4 in RPBE), though two of those were only a Cu precursor's own decomposition. The count stayed at 13 until more of nitrogen's steps were added, which made it 14, but that came after these results had been seen, so the gain is no test. It grew the metal in just 2 of 12 more that had been set aside as poorer tests. It grew a conducting nitride in 2 of 10 that did, and only from 450 °C. Of 28 that gave an oxide, another nitride or nothing, it wrongly grew the conductor in 11 (4 with that crowding), and nothing in 14. With O₂ or O₃ as the only co-reactant, all 12 processes of Co, Cu, Ni and W really gave oxides, but it gave the metal in 7. It was off by a mean 122 K (23% of the absolute temperature; +89 K with its sign) in 11 lowest reported temperatures of growth, most of all on the nitrides, against 79 K for guessing their median. In 11 temperatures of decomposition, many only bounds and none on Cu or Ni, it was off by 264 K (51%; +264 K), or 135 K (26%; +84 K) with graphite, against 66 K. Those figures count as 650 °C the 2 that didn't grow below that, and the 7 that didn't decompose (1 with graphite).", "Against the tabulated enthalpies of 26 whole reactions of 12 precursors (halides, carbonyls and RuO₄), for each molecule of precursor, the mean absolute error was 1.57 eV (47% of the mean size) in rev-vdW-DF2, 1.59 (47%) in r²SCAN+rVV10, 1.94 (57%) in optB88-vdW and 1.76 (52%) in RPBE. Every one was too far uphill in every method, so the methods' spread doesn't show this error. VASP repeated three of them in all but RPBE, and was a further 0.05 to 0.36 eV uphill (2% to 13% of the error). In rev-vdW-DF2, 93 differences between them of over 0.3 eV (5.1 on average) were 15% off, and 95% had the right sign. So rev-vdW-DF2 missed our pass mark (0.5 eV and 15%). For 3 that burn two precursors' ligands, the mean absolute error was 5.53 eV (8.9% of the mean size) in rev-vdW-DF2, 4.46 (7.1%) in r²SCAN+rVV10, 5.67 (9.1%) in optB88-vdW and 4.88 (7.8%) in RPBE. So rev-vdW-DF2 missed our pass mark (the same).", "Against 15 barriers of small molecules on Ru, Rh, Ir and NiAl, derived from measurements (three are those of functionals that match molecular beams, one of them RPBE), the mean absolute error was 0.41 eV (46% of the mean size) in rev-vdW-DF2, 0.50 (55%) in r²SCAN+rVV10, 0.35 (39%) in optB88-vdW and 0.16 (18%) in RPBE. On average rev-vdW-DF2 put the 7 from the gas 0.56 eV (77%) too low, the 5 splittings on the surface 0.29 eV (31%) too low and the 3 recombinations 0.28 eV (22%) too high. In rev-vdW-DF2, 29 differences between them of over 0.2 eV (0.87 on average) were 58% off, and 86% had the right sign. So rev-vdW-DF2 missed our pass mark (0.2 eV and 25%, with differences under 50% off and 85% right in sign). RPBE met it. Trends between faces are barely tested. No measured case had a halogen, a precursor or a large ligand, or was on Mo or a silicide.", "Against 9 binding energies of H, O and small molecules on Ru, Rh and Ir, derived from measurements, the mean absolute error was 0.33 eV (29% of the mean size) in rev-vdW-DF2, 0.49 (43%) in r²SCAN+rVV10, 0.33 (29%) in optB88-vdW and 0.29 (25%) in RPBE. In rev-vdW-DF2, all of them were too strong. RPBE's error is mostly that of NH₃ and two alkanes, which it binds too weakly or not at all. In rev-vdW-DF2, 7 differences between them of over 0.2 eV (0.61 on average) were 25% off, and 100% had the right sign. So rev-vdW-DF2 missed our pass mark (0.2 eV and 25%, with differences under 50% off and 85% right in sign). Trends between faces are barely tested. No measured case had a halogen, a precursor or a large ligand, or was on Mo or a compound."], "this_network": {"fragments": 27, "steps": {"with a saddle": 31, "with an estimated top": 4, "dropped, since a fragment of theirs falls apart by itself": 2}, "layers": 7}, "how_steps_are_given": "Each functional's list is the reaction energy and the barrier (electronic, in eV), and log10 of the rate constant per second at 200, 300 and 400 °C. All are for the bare face, and count from reactants that lie apart, so crowding changes them. A rate is the constant times each reactant's coverage, and a landing's is for one site at its dose's pressure. The bonds and the prefactor are rev-vdW-DF2's, and the prefactor goes with the electronic barrier at 300 °C. The lists of fastest steps rank only scissions, chosen transfers and desorption, and not additions or most other reverse steps, which may be faster.", "cycle": {"simulation": "rev-vdW-DF2's at 375 °C", "outcome": "self-limited growth, off the film's composition", "its last cycle's balance for each Mo atom, to two figures, without traces but with side reactions, which an endless supply of gas can make huge": "1.2 MoCl4(g) + 2.1 Si2H6(g) → MoSi2(s) + 0.16 MoCl3(g) + 0.12 SiH2Cl2(g) + 2 SiCl2(g) + 6 H2(g) + 0.069 SiH4(g)", "route": "One closed route along that cycle's net flows, for one unit of MoSi2. Others run beside it, so its net reaction needn't be the balance.", "net": {"reaction": "MoCl4(g) + 2 Si2H6(g) → MoSi2(s) + 2 SiCl2(g) + 6 H2(g)", "electronic energy, and free energy at 200, 300 and 400 °C with each gas at 1 bar, in eV": {"rev-vdW-DF2": [-1.96, -4.8, -5.32, -5.85], "r²SCAN+rVV10": [-1.09, -3.92, -4.44, -4.97], "optB88-vdW": [-1.34, -4.17, -4.7, -5.23], "RPBE": [-1.11, -3.94, -4.47, -5.0]}, "agreement": "The functionals agree on the sign at 300 °C, where they differ by up to 0.88 eV, or 19% of its mean size.", "by_other_methods": {"about": "Enthalpy at 298 K, partly from measurement. The gases and the solid's free atoms are in each method, in Gaussians, with rev-vdW-DF2's vibrations. The atoms condense by their elements' measured enthalpies of sublimation (CRC Handbook, 2000), and a compound forms from its elements in rev-vdW-DF2. It has no spin–orbit coupling, whose lowering of a heavy atom would put deposition further downhill. No rate or simulation uses it. Against the tabulated enthalpies of 12 reductions of gaseous halides and oxides by H₂, the mean absolute error was 0.46 eV (20% of the mean size) in ωB97M-V, 0.55 (23%) in ωB97M(2) and 0.35 (15%) in CCSD(T). So ωB97M-V missed our pass mark (0.5 eV and 15%). On the 26 reactions by which the slabs' methods were checked, the mean absolute error was 0.72 eV (21% of the mean size) in ωB97M-V, 0.85 (25%) in ωB97M(2) and 0.32 (9.4%) in CCSD(T). On the 3 that burn ligands, the mean absolute error was 1.68 eV (2.7% of the mean size) in ωB97M-V, 1.68 (2.7%) in ωB97M(2) and 0.32 (2.1%) in CCSD(T) (on the 1 that gave a value). No scored case had Rh or Ir.", "enthalpy_at_25_°C_eV": {"CCSD(T)": -2.99, "ωB97M-V": -2.97, "ωB97M(2)": -2.62}}}, "doses": [{"dose": "MoCl4", "sum": "MoCl4(g) + 4 Si* → MoSi2(s) + 2 SiCl2(g)", "steps": [{"step": "MoCl4(g) → MoCl4*", "rev-vdW-DF2": [-3.63, 0.0, 3.7, 3.7, 3.6], "r²SCAN+rVV10": [-3.53, 0.0, 3.7, 3.7, 3.6], "optB88-vdW": [-3.48, 0.0, 3.7, 3.7, 3.6], "RPBE": [-1.77, 0.0, 3.7, 3.7, 3.6]}, {"step": "MoCl4* → MoCl3* + Cl*, with no saddle by assumption", "note": "Many starts of MoCl4* fell apart as they relaxed on the learned potential PET-MAD, so the simulation lets it split and rejoin with no saddle, beside any path that has one. DFT didn't test that.", "reaction_energy_eV": {"rev-vdW-DF2": -1.36, "r²SCAN+rVV10": -1.41, "optB88-vdW": -1.38, "RPBE": -1.33}}, {"step": "MoCl3* → MoCl2* + Cl*", "rev-vdW-DF2": [-0.23, 0.62, 5.7, 6.8, 7.6], "r²SCAN+rVV10": [-0.28, 0.63, 5.5, 6.7, 7.5], "optB88-vdW": [-0.21, 0.65, 5.3, 6.5, 7.4], "RPBE": [-0.06, 0.66, 5.2, 6.4, 7.3], "bonds_at_the_saddle": "Mo–Cl 3.94 Å", "log10_prefactor": 12.3}, {"step": "MoCl2* → MoCl* + Cl*", "rev-vdW-DF2": [0.26, 1.24, 0.5, 2.8, 4.4], "r²SCAN+rVV10": [0.31, 1.38, -1.1, 1.5, 3.3], "optB88-vdW": [0.2, 1.19, 1.0, 3.2, 4.7], "RPBE": [-0.13, 0.89, 4.2, 5.9, 7.0], "bonds_at_the_saddle": "Mo–Cl 3.25 Å", "log10_prefactor": 13.7}, {"step": "MoCl* → Mo* + Cl*", "rev-vdW-DF2": [0.59, 1.43, -3.2, -0.5, 1.4], "r²SCAN+rVV10": [0.63, 1.49, -3.7, -1.0, 1.0], "optB88-vdW": [0.61, 1.47, -3.5, -0.8, 1.1], "RPBE": [0.8, 1.59, -4.8, -1.8, 0.2], "bonds_at_the_saddle": "Mo–Cl 3.58 Å", "log10_prefactor": 12.1}, {"step": "Cl* + Si* → SiCl*", "times": "2", "rev-vdW-DF2": [0.14, 1.08, 1.7, 3.7, 5.1], "r²SCAN+rVV10": [0.13, 1.22, 0.1, 2.4, 4.0], "optB88-vdW": [0.09, 1.03, 2.2, 4.1, 5.4], "RPBE": [-0.01, 0.91, 3.4, 5.1, 6.3], "bonds_at_the_saddle": "Si–Cl 2.17 Å", "log10_prefactor": 13.1}, {"step": "SiCl* + Cl* → SiCl2*", "times": "2", "rev-vdW-DF2": [0.33, 1.11, 1.0, 3.1, 4.5], "r²SCAN+rVV10": [0.36, 1.24, -0.3, 1.9, 3.6], "optB88-vdW": [0.3, 1.1, 1.1, 3.2, 4.6], "RPBE": [0.22, 1.1, 1.1, 3.1, 4.6], "bonds_at_the_saddle": "Si–Cl 3.04 Å", "log10_prefactor": 12.8}, {"step": "SiCl2* → SiCl2(g)", "times": "2", "rev-vdW-DF2": [2.56, 2.56, -9.5, -5.0, -1.8], "r²SCAN+rVV10": [2.89, 2.89, -12.9, -7.8, -4.2], "optB88-vdW": [2.55, 2.55, -9.4, -4.9, -1.7], "RPBE": [1.82, 1.82, -1.6, 1.6, 3.8], "log10_prefactor": 17.6}, {"step": "Mo* → Mo(s)", "reaction_energy_eV": {"rev-vdW-DF2": -1.62, "r²SCAN+rVV10": -1.6, "optB88-vdW": -1.6, "RPBE": -1.41}}, {"step": "1/2 Mo(s) + Si* → 1/2 MoSi2(s)", "times": "2", "reaction_energy_eV": {"rev-vdW-DF2": -0.9, "r²SCAN+rVV10": -0.98, "optB88-vdW": -0.83, "RPBE": -0.88}}]}, {"dose": "Si2H6", "sum": "2 Si2H6(g) → 6 H2(g) + 4 Si*", "steps": [{"step": "Si2H6(g) → SiH3SiH2* + H*", "times": "2", "note": "No minimum was found for Si2H6*, whose pieces stand for it.", "rev-vdW-DF2": [-2.02, 0.0, 5.0, 5.0, 4.9], "r²SCAN+rVV10": [-2.23, 0.0, 5.0, 5.0, 4.9], "optB88-vdW": [-1.83, 0.0, 5.0, 5.0, 4.9], "RPBE": [-1.02, 0.0, 5.0, 5.0, 4.9]}, {"step": "SiH3SiH2* → SiH2* + SiH3*", "times": "2", "rev-vdW-DF2": [-0.72, 0.34, 9.3, 9.9, 10.3], "r²SCAN+rVV10": [-0.66, 0.38, 8.9, 9.5, 10.0], "optB88-vdW": [-0.79, 0.44, 8.2, 9.0, 9.5], "RPBE": [-0.7, 0.49, 7.6, 8.5, 9.1], "bonds_at_the_saddle": "Si–Si 3.86 Å", "log10_prefactor": 12.8}, {"step": "SiH3* → SiH2* + H*", "times": "2", "rev-vdW-DF2": [0.0, 0.61, 6.9, 7.9, 8.7], "r²SCAN+rVV10": [0.0, 0.59, 7.1, 8.1, 8.8], "optB88-vdW": [0.0, 0.64, 6.5, 7.6, 8.4], "RPBE": [0.01, 0.56, 7.4, 8.3, 9.0], "bonds_at_the_saddle": "Si–H 1.83 Å", "log10_prefactor": 13.3}, {"step": "SiH2* → SiH* + H*", "times": "4", "rev-vdW-DF2": [-0.3, 0.32, 9.5, 10.0, 10.4], "r²SCAN+rVV10": [-0.38, 0.19, 10.9, 11.2, 11.4], "optB88-vdW": [-0.24, 0.39, 8.8, 9.4, 9.9], "RPBE": [-0.25, 0.24, 10.3, 10.7, 10.9], "bonds_at_the_saddle": "Si–H 1.88 Å", "log10_prefactor": 12.8}, {"step": "SiH* → Si* + H*", "times": "4", "rev-vdW-DF2": [0.0, 0.35, 9.8, 10.4, 10.8], "r²SCAN+rVV10": [0.0, 0.4, 9.2, 9.9, 10.4], "optB88-vdW": [0.08, 0.36, 9.7, 10.3, 10.7], "RPBE": [-0.04, 0.26, 10.7, 11.2, 11.5], "bonds_at_the_saddle": "Si–H 2.01 Å", "log10_prefactor": 13.5}, {"step": "2 H* → H2*", "times": "6", "note": "Its top is the highest of several saddles.", "rev-vdW-DF2": [1.01, 1.18, 2.1, 4.3, 6.0], "r²SCAN+rVV10": [1.17, 1.29, 0.9, 3.4, 5.2], "optB88-vdW": [0.96, 1.14, 2.5, 4.7, 6.3], "RPBE": [0.86, 1.11, 2.8, 5.0, 6.5], "bonds_at_the_saddle": "H–H 0.76 Å", "log10_prefactor": 14.8}, {"step": "H2* → H2(g)", "times": "6", "rev-vdW-DF2": [0.06, 0.06, 11.4, 11.4, 11.3], "r²SCAN+rVV10": [0.05, 0.05, 11.5, 11.4, 11.4], "optB88-vdW": [0.07, 0.07, 11.3, 11.2, 11.2], "RPBE": [-0.01, 0.0, 12.2, 12.0, 11.8], "log10_prefactor": 11.9}]}]}, "competing_reactions": {"fastest_steps_of_each_reactant_and_ligand": {"MoCl4*": [{"step": "MoCl4* → MoCl3* + Cl*", "rev-vdW-DF2": [-1.36, 0.02, 12.4, 12.5, 12.5], "r²SCAN+rVV10": [-1.41, 0.02, 12.4, 12.5, 12.5], "optB88-vdW": [-1.38, 0.01, 12.6, 12.6, 12.6], "RPBE": [-1.33, 0.01, 12.6, 12.6, 12.7], "bonds_at_the_saddle": "Mo–Cl 2.82 Å", "log10_prefactor": 12.7}, {"step": "MoCl4* + Si* → MoCl3* + SiCl*", "rev-vdW-DF2": [-1.21, 0.79, 5.0, 6.5, 7.5], "r²SCAN+rVV10": [-1.28, 0.94, 3.4, 5.1, 6.4], "optB88-vdW": [-1.3, 0.62, 6.8, 7.9, 8.7], "RPBE": [-1.35, 0.74, 5.5, 6.9, 7.9], "bonds_at_the_saddle": "Mo–Cl 2.60 Å, Cl–Si 2.46 Å", "log10_prefactor": 13.4}, {"step": "MoCl4* + SiH3* → MoCl3* + SiH3Cl*", "rev-vdW-DF2": [-0.49, 1.38, -1.2, 1.3, 3.1], "r²SCAN+rVV10": [-0.57, 1.35, -0.9, 1.6, 3.3], "optB88-vdW": [-0.44, 1.35, -0.9, 1.6, 3.3], "RPBE": [-0.62, 1.28, -0.1, 2.2, 3.8], "bonds_at_the_saddle": "Mo–Cl 2.53 Å, Cl–Si 2.51 Å", "log10_prefactor": 13.5}, {"step": "MoCl4* → MoCl4(g)", "rev-vdW-DF2": [3.63, 3.63, -19.1, -12.5, -7.9], "r²SCAN+rVV10": [3.53, 3.53, -18.0, -11.6, -7.2], "optB88-vdW": [3.48, 3.48, -17.5, -11.2, -6.8], "RPBE": [1.77, 1.77, 0.8, 3.9, 6.0], "log10_prefactor": 19.4}]}, "the_precursor_alone": {"about": "One dose and purge of the precursor on the clean face at 400 °C, in rev-vdW-DF2's simulation.", "gases_given_off_less_taken_up_per_nm2": {"MoCl4(g)": -4.2, "MoCl3(g)": 1.1, "SiCl2(g)": 0.72, "SiCl4(g)": 0.0061}, "left_on_each_nm2": {"MoCl3*": 3.0, "SiCl2*": 1.3, "Cl*": 0.086}, "doubt": "For its gases to leave at 400 °C, the model's crowding has to weaken their binding: MoCl3's by at least 2.2 eV. On a real face they may stay, or react in another way.", "one_of_its_routes": "3/8 Mo5Si3(s) + MoCl4(g) → 5/8 Mo3Si(s) + MoCl3* + 1/2 SiCl2*", "steps": [{"step": "MoCl4(g) → MoCl4*", "values": "as above"}, {"step": "MoCl4* → MoCl3* + Cl*, with no saddle by assumption", "values": "as above"}, {"step": "3/4 Mo5Si3(s) → 5/4 Mo3Si(s) + Si*", "times": "1/2", "reaction_energy_eV": {"rev-vdW-DF2": 0.93, "r²SCAN+rVV10": 1.01, "optB88-vdW": 0.9, "RPBE": 0.94}}, {"step": "Cl* + Si* → SiCl*", "times": "1/2", "values": "as above"}, {"step": "SiCl* + Cl* → SiCl2*", "times": "1/2", "values": "as above"}]}, "by_thermodynamics": {"about": "Each reactant's most favourable overall reaction by itself or with the film, whatever its rate, among the calculated solids and this network's gases, by rev-vdW-DF2's free energy at 300 °C.", "MoCl4": {"reaction": "Mo5Si3(s) + MoCl4(g) → 2 Mo3Si(s) + SiCl4(g)", "electronic energy, and free energy at 200, 300 and 400 °C with each gas at 1 bar, in eV": {"rev-vdW-DF2": [-1.92, -1.68, -1.63, -1.58], "r²SCAN+rVV10": [-1.75, -1.51, -1.46, -1.41], "optB88-vdW": [-1.85, -1.61, -1.56, -1.51], "RPBE": [-1.47, -1.22, -1.18, -1.13]}, "agreement": "The functionals agree on the sign at 300 °C, where they differ by up to 0.45 eV, or 31% of its mean size."}, "Si2H6": {"reaction": "2/7 Mo5Si3(s) + Si2H6(g) → 10/7 MoSi2(s) + 3 H2(g)", "electronic energy, and free energy at 200, 300 and 400 °C with each gas at 1 bar, in eV": {"rev-vdW-DF2": [-1.66, -2.59, -2.76, -2.93], "r²SCAN+rVV10": [-1.66, -2.59, -2.76, -2.93], "optB88-vdW": [-1.24, -2.17, -2.34, -2.52], "RPBE": [-1.24, -2.17, -2.34, -2.51]}, "agreement": "The functionals agree on the sign at 300 °C, where they differ by up to 0.42 eV, or 16% of its mean size."}}, "decomposition_in_the_gas": {"method": "Single points in Gaussian bases in our DFT code, on PBE0-D3(BJ) structures, for the single steps that a search with the learned potential OrbMol-v2 found likeliest. Saddles have transition-state theory's rates, and bonds that break without one a ceiling, from rejoining at every collision. The rates are for 10 Pa of the vapour in 100 Pa of N2, and are forward ones alone, so less is lost where the products rejoin. Surfaces, chains and routes of several steps aren't counted, and can be far faster. Against 5 measured rates of silanes' and aluminium alkyls' eliminations at high pressure, the rates were off by a mean factor of 18.1 in ωB97M-V, 19.8 in PBE0-D3(BJ) and 86.0 in r²SCAN-D4. As free-energy barriers, in ωB97M-V, 8 differences between them of over 0.2 eV (0.68 on average) were 29% off, and 100% had the right sign. So ωB97M-V missed our pass mark (tenfold, with differences under 50% off and 85% right in sign). No transition metal's rate was checked, nor the slowing at low pressure. These rates aren't in the simulation.", "MoCl4": {"fastest_at_400_°C": "MoCl4 → MoCl3 + Cl", "log10 of a ceiling on the calculated channels' forward rate per second at 200, 300 and 400 °C": {"ωB97M-V": [-19.1, -13.3, -9.4], "PBE0-D3(BJ)": [-20.2, -14.2, -10.2], "r²SCAN-D4": [-22.6, -16.1, -11.7], "ωB97M(2)": [-20.0, -14.1, -10.0], "CCSD(T)": [-18.8, -13.1, -9.2]}}, "Si2H6": {"fastest_at_400_°C": "Si2H6 → SiH4 + SiH2", "doubts": ["Some of these results are doubtful; see the notes after them."], "log10 of the calculated channels' forward rate per second at 200, 300 and 400 °C": {"ωB97M-V": [-7.6, -3.8, -1.2], "PBE0-D3(BJ)": [-9.8, -5.4, -2.5], "r²SCAN-D4": [-9.9, -5.5, -2.6], "ωB97M(2)": [-8.0, -4.1, -1.5], "CCSD(T)": [-8.0, -4.1, -1.5]}, "notes_on_the_results": {"doubts": ["This molecule is one of the check's. At 327 °C and high pressure, ωB97M-V's rate for single molecules is 25 times too fast."]}}}}, "simulated_growth": {"about": "Simulated every 25 °C. Growth is the metal's atoms a nm² in the last cycle, and counts from 0.15. It's unlimited, as in chemical vapour deposition, if it's over 30 or if a dose of the precursor by itself still deposits over a quarter as much after 200 to 1,900 s of it, on the shared steps, which lack any traps or routes that this cycle's add. That deposit may then still be changing, by tenfold or more. What one reactant deposits otherwise is named at about that share, and etching is a net loss of the metal. Such rates assume an endless supply of gas. Self-limited growth needn't be saturated, since the cycle may clear the residues that stop a reactant by itself. A window is where growth is self-limited, the metal's share of the deposit is within 9 at.% of the film's, the precursor doesn't go on depositing with its residues, and no foreign solid is named. One is named only if it's favoured at the end of every dose (in unlimited growth, of the precursor's), among the elements and the incomplete set of compounds, nearly all binary, that were calculated. The face also has to hold over one atom a nm² of each of its foreign elements, even if only in whole ligands, so a solid may be favoured within a window too. Of several, the one that gains most for each of its atoms is named, though another may be more stable. All four functionals put every checked deposition from a halide, a carbonyl or RuO4 too far uphill, by about half of its enthalpy's mean size, so a lack of growth, or etching, may be false even where they agree.", "doubt": "MoCl3 leaves as fast as its vapour pressure in the model allows at 350 to 400 °C in rev-vdW-DF2; 350 to 425 °C in r²SCAN+rVV10; 375 to 425 °C in optB88-vdW. That rate is an upper bound, and the pressure can be several powers of ten off, so any etching, onset or end of growth there is unsure.", "rev-vdW-DF2": {"outcomes": {"50 to 300 °C": "no growth of Mo5Si3", "325 to 400 °C": "self-limited growth, off the film's composition", "425 to 650 °C": "self-limited growth, off the film's composition; a dose converts or removes nearly all of the main solid within reach, so the amounts may depend on that assumed depth"}, "°C": [100, 150, 200, 250, 300, 350, 400], "Mo in a cycle": [0, 0, 0, 0.0066, 0.13, 4.7, 7.9], "Si in a cycle": [0, 0, 0, 0.013, 0.26, 9.4, 16], "Mo from the precursor alone": [0, 0, 0, 0, 0.0057, 0, 0], "at_300_°C_where_the_cycles_give_no_growth": {"left_on_each_nm2": {"Si*": 18, "MoCl3*": 2.8, "MoCl2*": 0.21}, "most_limiting_step": "MoCl* → Mo* + Cl*, in the dose and purge of MoCl4. Its barrier on the bare face is 1.43 eV. Made ten times faster both ways, it raises the growth a few cycles later from 0.13 to 0.41, the most of 11 tried that pile up no residue. Over the last 20 of 200 more cycles the mean growth is 0.41 with that haste, and 0.13 without. It makes a bare adatom, which real growth may not need."}}, "r²SCAN+rVV10": {"outcomes": {"50 to 325 °C": "no growth of Mo5Si3", "350 to 475 °C": "self-limited growth, off the film's composition", "500 to 650 °C": "self-limited growth, off the film's composition; a dose converts or removes nearly all of the main solid within reach, so the amounts may depend on that assumed depth"}, "°C": [100, 150, 200, 250, 300, 350, 400], "Mo in a cycle": [0, 0, 0, 0, 0.011, 0.17, 3.9], "Si in a cycle": [0, 0, 0, 0, 0.022, 0.34, 7.7], "Mo from the precursor alone": [0, 0, 0, 0, 0, 0, 0], "at_325_°C_where_the_cycles_give_no_growth": {"left_on_each_nm2": {"Si*": 16, "MoCl3*": 2.9, "MoCl2*": 0.16}, "most_limiting_step": "MoCl* → Mo* + Cl*, in the dose and purge of MoCl4. Its barrier on the bare face is 1.49 eV. Made ten times faster both ways, it raises the growth a few cycles later from 0.048 to 0.12, the most of 12 tried that pile up no residue. Over the last 20 of 200 more cycles the mean growth is 0.12 with that haste, and 0.048 without. It makes a bare adatom, which real growth may not need."}}, "optB88-vdW": {"outcomes": {"50 to 250 °C": "no growth of Mo5Si3", "275 to 375 °C": "self-limited growth, off the film's composition", "400 to 650 °C": "self-limited growth, off the film's composition; a dose converts or removes nearly all of the main solid within reach, so the amounts may depend on that assumed depth"}, "°C": [100, 150, 200, 250, 300, 350, 400], "Mo in a cycle": [0, 0, 0, 0.02, 1.2, 5.0, 9.8], "Si in a cycle": [0, 0, 0, 0.041, 2.5, 10, 20], "Mo from the precursor alone": [0, 0, 0, 0, 0, 0, 0], "at_250_°C_where_the_cycles_give_no_growth": {"left_on_each_nm2": {"Si*": 14, "MoCl3*": 2.9, "MoCl*": 0.086, "MoCl2*": 0.068}, "most_limiting_step": "SiCl* + Cl* → SiCl2*, in the dose and purge of MoCl4. Its barrier on the bare face is 1.10 eV. Made ten times faster both ways, it raises the growth a few cycles later from 0.02 to 0.083, the most of 12 tried that pile up no residue. Over the last 20 of 200 more cycles the mean growth is 0.092 with that haste, and 0.02 without."}}, "RPBE": {"outcomes": {"50 to 250 °C": "no growth of Mo5Si3", "275 to 300 °C": "self-limited growth, off the film's composition", "325 to 525 °C": "self-limited growth, off the film's composition; a dose converts or removes nearly all of the main solid within reach, so the amounts may depend on that assumed depth", "550 to 650 °C": "etching; a dose converts or removes nearly all of the main solid within reach, so the amounts may depend on that assumed depth"}, "°C": [100, 150, 200, 250, 300, 350, 400], "Mo in a cycle": [0, 0, 0, 0.075, 1.1, 2.3, 2.1], "Si in a cycle": [0, 0, 0, 0.15, 2.1, 4.7, 4.2], "Mo from the precursor alone": [0, 0, 0, 0, 0, 0, -0.093], "at_250_°C_where_the_cycles_give_no_growth": {"left_on_each_nm2": {"Si*": 12, "MoCl*": 5.2, "Cl*": 0.07}, "most_limiting_step": "MoCl* → Mo* + Cl*, in the dose and purge of Si2H6. Its barrier on the bare face is 1.59 eV. Made ten times faster both ways, it raises the growth a few cycles later from 0.075 to 0.71, the most of 15 tried that pile up no residue. Over the last 20 of 200 more cycles the mean growth is 0.71 with that haste, and 0.075 without. It makes a bare adatom, which real growth may not need."}}, "rev-vdW-DF2, if every adsorbate crowds every other": {"50 to 125 °C": "no growth of Mo5Si3, with solid MoCl2 favoured", "150 to 250 °C": "no growth of Mo5Si3", "275 to 550 °C": "self-limited growth, off the film's composition", "575 to 650 °C": "self-limited growth, off the film's composition; a dose converts or removes nearly all of the main solid within reach, so the amounts may depend on that assumed depth"}, "rev-vdW-DF2, if a metal atom can join or leave the film with one halogen, as at a kink": {"50 to 175 °C": "no growth of Mo5Si3", "200 to 375 °C": "self-limited growth, off the film's composition", "400 to 650 °C": "self-limited growth, off the film's composition; a dose converts or removes nearly all of the main solid within reach, so the amounts may depend on that assumed depth"}}, "one_simulated_cycle": {"about": "Cycle 4 of rev-vdW-DF2's simulation at 375 °C, on each nm². Only the largest amounts are given.", "doses": [{"dose": "MoCl4", "gases_given_off_less_taken_up": {"SiCl2(g)": 7.6, "MoCl4(g)": -7.0, "MoCl3(g)": 0.98}, "left_after_its_purge": {"MoCl3*": 3.0, "SiCl2*": 2.9, "SiCl*": 0.085}, "change_in_solids": {"MoSi2(s)": 2.3, "Mo5Si3(s)": 0.4}}, {"dose": "Si2H6", "gases_given_off_less_taken_up": {"H2(g)": 36, "Si2H6(g)": -12, "SiCl2(g)": 4.2, "SiH2Cl2(g)": 0.75, "SiH4(g)": 0.42}, "left_after_its_purge": {"Si*": 16, "Cl*": 1.8, "MoCl3*": 0.8, "MoCl2*": 0.41}, "change_in_solids": {"MoSi2(s)": 3.8, "Mo5Si3(s)": -0.4}}]}, "simulated_window_up_to_400_°C": {"rev-vdW-DF2": "none", "r²SCAN+rVV10": "none", "optB88-vdW": "none", "RPBE": "none", "agreement": "No functional has one.", "rev-vdW-DF2, if every adsorbate crowds every other": "none", "rev-vdW-DF2, if a metal atom can join or leave the film with one halogen, as at a kink": "none", "self-limited growth, without the window's other conditions": {"rev-vdW-DF2": "325 to 400 °C", "r²SCAN+rVV10": "350 to 400 °C", "optB88-vdW": "275 to 400 °C", "RPBE": "275 to 400 °C"}}}